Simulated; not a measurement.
{"film": "amorphous InGaZnO₄ of low density (4.75 g/cm³)", "defect": "one H in an oxygen vacancy", "method": "Plane-wave PAW DFT in VASP 6.6.1, with the potentials In_d, Ga_d_GW, Zn, O and H, at 450 eV, in a periodic amorphous cell of about 72 metal atoms, made self-consistent at the one k-point (¼, ¼, ¼). Each run begins with a rough one in PBEsol, which in a charged cell gives a BRMIX warning, as it starts from neutral atoms. Every run is a single point at a structure that r²SCAN relaxed in our DFT code, in a cell that a learned potential had quenched. A defect's structure is a minimum from a search about one site. It needn't be the lowest there, nor its charge the stable one. The cell has one defect for about 100 O, and a uniform background cancels any charge. Its O are matched to the perfect film's by the least movement, which also names any vacant site, and a distance from the defect is from the nearest of that site and its H. r²SCAN and LAK are meta-GGAs, and HSE06 is a screened hybrid. A shift is a core electron's binding energy, as XPS sees it, less its element's mean in the perfect cell. An initial-state shift has no hole, and is that of the depth of r²SCAN's 1s level, for the metals too. A shift with the hole comes from the cost in total energy of taking an electron from one atom's O 1s, In 3d, Ga 2p or Zn 2p shell and out of the cell, while the valence electrons relax, without spin, and the atoms and the other core electrons are held. That cost less the 1s level's depth is set against its mean over eight O, or two atoms of that metal, drawn at random from the perfect cell, and the difference is added to the initial-state shift. A defect's cell is aligned with the perfect one on the levels of the half of the atoms that lie furthest from the defect. The atoms described are any hydroxyl's O, the nearest metal to any H on metal and, where electrons are trapped, the nearby metal or pair of metals whose spheres gain most s electrons in r²SCAN. Beside an H, those must also match the metals that hold the electrons in our DFT code. If that leaves no O or no metal, the most changed one is added, which is that within 4 Å whose 1s level the defect moves most, up or down. In, Ga and Zn count as bonded to O within 2.65, 2.35 and 2.5 Å, and to H within 2.45, 2.2 and 2.25, and H to O within 1.3.", "film's_making": "The film is modelled by 8 cubic, periodic and stoichiometric cells of 168 atoms, with no surface and no hydrogen of their own. A learned potential cooled each from a melt, at 10 K/ps from 1,900 to 700 K, in a swollen box that it then released, which left it less dense, with wider voids. r²SCAN relaxed the cells to zero pressure, though a cube keeps a shear stress of about 1 GPa, and aged them: it put a vacancy (neutral, and +2) or a proton at each O, or a hydride beside each metal atom, relaxed, undid that and relaxed again, and kept any form that was over 0.04 eV lower with no O–O or metal–metal bond. A wider search can still find lower ones. A sputtered or ALD film isn't made so, and its structure may differ.", "known_errors": "An initial-state shift can have the wrong sign beside a defect: in our first 450 or so defects, r²SCAN's hole added 0.4 to 1.0 eV at a hydroxyl, and took 0.3 to 1.0 eV from a metal with trapped electrons, 0.2 ± 0.1 from a hydride's metal and 0.1 ± 0.2 from an O beside a vacancy. Beside a charged defect that was alone, with no free carriers, the shifts would be roughly 0.2 eV higher for each positive charge and lower for each negative one, which can be 100% of them, and that isn't added. The few drawn atoms leave the zero of the shifts with a hole unsure by about 0.04 eV, or 8% of a shift of 0.5 eV. In five defects' cells, a cutoff of 600 eV or four k-points moved r²SCAN's shifts by at most 0.01 eV, or 2% of their mean size. Between gases, such shifts were within about 5% of those of PySCF with all electrons, though each metal had only two or three gases. No larger cell was tried, and no second code has repeated a film.", "lab_check": "Against hydroxyls' measured O 1s shifts in eight crystalline hydroxides and oxyhydroxides, r²SCAN's were 14% (0.16 eV) off on average, mostly too small, which passes our bar of 25%. LAK's and HSE06's were 12% off. In amorphous InGaZnO₄, ZnGa₂O₄ and ZnAl₂O₄, seven separations of O 1s from a metal's line, less the same in that metal's own oxide, were 92% (0.23 eV) off in r²SCAN, which misses that bar, though the sources themselves scatter by 0.1 to 0.3 eV. The shifts of metal–metal bonds in GaSe and InSe had the right sign and were 33% too small, but are too few for a test. No shift at a vacancy or a hydride was checked.", "series": "XPS shifts: single H atoms in oxygen vacancies in amorphous InGaZnO₄ of low density (4.75 g/cm³)", "cell": {"name": "cell 4, site 166", "atoms_with_no_defect": "In24 Ga24 Zn24 O96", "side_Å": 13.71, "film's_density_g/cm³": 4.75}, "charge": "+1", "hydrogen_is": "H on metal", "metals_about_the_vacant_site_in_the_perfect_film": "GaZn3", "atoms_within_4_Å_of_the_defect_or_described_below,_by_their_numbers_in_this_cell,_xyz_in_Å": "the vacant site: -0.20 -0.17 -0.41; H 167: 0.00 0.00 0.00; Ga 43: 1.05 0.98 -0.82; Zn 63: 0.33 -1.70 0.72; Zn 69: -1.60 1.18 0.80; Zn 49: -0.18 -0.88 -2.87; O 139: 0.94 0.56 -2.60; O 108: -0.97 -2.82 -0.26; O 151: 2.68 0.75 -0.06; O 81: -0.37 2.37 1.68; O 94: -0.14 -1.57 2.52; O 120: -1.61 2.47 -0.61; O 80: -2.67 -0.13 1.59; O 163: 1.02 2.80 -1.13; O 130: 2.25 -2.21 0.52; O 113: 1.07 -2.27 -2.46; Ga 32: -0.10 3.58 0.20; Zn 60: -1.64 -0.62 3.14; O 164: -1.81 -1.24 -3.63; In 19: 0.42 -3.87 -1.33; In 14: 3.87 -0.96 -0.30", "atoms": [{"line": "O 1s of atom 139", "is": "the most changed O within 4 Å", "neighbours_(and_how_many_O_each_metal_has)": "Ga at 1.84 Å (3 O), Zn at 1.84 Å (3 O), In at 2.07 Å (5 O)", "from_the_defect_Å": 2.57, "in_the_perfect_film": "Ga at 1.85 Å (4 O), Zn at 1.96 Å (4 O), In at 2.04 Å (5 O)", "moved_from_there_Å": 0.22, "initial-state_shift_in_r²SCAN_eV": 0.19, "of_which_the_change_from_the_perfect_film_eV": 0.65, "shift_with_the_hole_eV": {"r²SCAN": 0.23, "LAK": 0.23, "HSE06": 0.23}}, {"line": "Ga 2p of atom 43", "is": "the nearest metal to an H on metal", "neighbours": "O at 1.81, 1.84 and 1.84 Å; H at 1.65 Å; nearest metal In at 2.97 Å", "from_the_defect_Å": 1.65, "in_the_perfect_film": "O at 1.81, 1.84, 1.85 and 1.86 Å; nearest metal Zn at 2.70 Å", "moved_from_there_Å": 0.21, "initial-state_shift_in_r²SCAN_eV": 0.6, "of_which_the_change_from_the_perfect_film_eV": 0.76, "shift_with_the_hole_eV": {"r²SCAN": 0.39, "LAK": 0.38, "HSE06": 0.4}}], "other_atoms_within_4_Å": {"columns": "the atom (and its neighbours), its distance from the defect in Å, its initial-state shift in r²SCAN, and the change in that from the perfect film, in eV", "rows": ["Zn 63 (3 O and 1 H, was 4 O) 1.88 0.74 1.01", "Zn 69 (3 O and 1 H, was 4 O) 2.14 0.69 1.04", "Zn 49 (3 O, was 4 O) 2.56 0.74 0.92", "O 108 (InZn2) 2.76 0.36 0.35", "O 151 (InGa2) 2.78 0.45 0.12", "O 81 (Ga2Zn) 2.93 -0.15 0.35", "O 94 (InZn2) 2.97 -0.17 0.27", "O 120 (Ga2Zn) 2.99 -0.26 0.33", "O 80 (GaZn2) 3.11 0.29 0.47", "O 163 (InGa2) 3.19 -0.06 0.24", "O 130 (InGaZn) 3.19 0.36 0.22", "O 113 (InGaZn) 3.20 0.14 0.23", "Ga 32 (5 O) 3.59 -0.31 0.16", "Zn 60 (4 O) 3.60 -0.30 0.23", "O 164 (In2Zn) 3.75 0.22 0.16", "In 19 (4 O) 3.86 0.41 0.20", "In 14 (5 O) 3.99 0.00 0.09"]}, "initial-state_shifts_in_r²SCAN_of_the_cell's_95_O": {"mean_change_from_the_perfect_film_of_the_11_within_4_Å_eV": 0.31, "greatest_eV": {"here": 0.91, "at_the_same_sites_in_the_perfect_film": 0.94}, "number_over_+0.8_eV": {"here": 3, "at_the_same_sites_in_the_perfect_film": 2}}, "rough_addition_to_the_shifts_beside_the_defect_if_it_were_alone,_with_no_background_or_free_carriers,_as_a_point_charge_in_the_film's_calculated_static_permittivity_eV": 0.3, "mean_seconds_for_one_hole_on_16_vCPUs,_with_the_last_two_starting_from_r²SCAN's_orbitals": {"the start in PBEsol": 324, "r²SCAN": 566, "LAK": 734, "HSE06": 2994}, "run_times": ["r²SCAN ground state, with core levels and field gradients, in VASP, 2 runs (168 atoms): 566 to 837 s each on 16 vCPUs (Intel Xeon).", "single points with a core hole in r²SCAN, then LAK, then HSE06, in VASP, 2 runs (168 atoms): 3,976 to 5,263 s each on 16 vCPUs (AMD EPYC, Intel Xeon).", "LAK ground state, with core levels and field gradients, in VASP (168 atoms): 809 s on 16 vCPUs (AMD EPYC).", "HSE06 ground state, with core levels and field gradients, in VASP (168 atoms): 1,825 s on 16 vCPUs (Intel Xeon)."]}